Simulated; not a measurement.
{"material": "amorphous Sb₅₉Te₄₁", "family": "selector and phase-change alloys", "design": {"base": "Te", "second": "Sb", "second_percent": 59, "third": null, "third_percent": 0, "fourth": null, "fourth_percent": 0}, "nominal_atomic_percent": {"Sb": 59.0, "Te": 41.0}, "method": "One cell of this glass, which learned potentials quenched from the melt and DFT then relaxed. One cell's values scatter about the glass's. The melts were cooled under a load, which was chosen to bring six trial glasses near their measured densities. So fast a quench leaves more disorder than a real glass has, and the composition may really crystallise or unmix. VASP then calculated the cells in r²SCAN+rVV10 at one k-point, without spin. A cell counts as relaxed if no force is over 0.15 eV/Å. A learned potential proposes how the ions follow a strain or a field, and directions in which it slides are pinned. That can leave one cell's modulus a fifth too high. The moduli are Voigt's averages, an upper bound. Neighbours are counted within 0.4 Å of the sum of their covalent radii but not across four-membered rings, and their means are over the atoms. The mean bond length averages each kind of bond's median. The formation energy is from the elements' crystals and molecules, whose runs had their own cutoff and k-meshes, with no correction. The electrons' responses are plain r²SCAN's. The spectrum is of independent electrons on a finer mesh, with the empty bands raised by HSE06's shift. Tauc's line is fitted where α is 100,000 to 400,000 per cm. The index is at 1550 nm, from that spectrum alone. The index leaves out the defects' absorption, below the Tauc gap or under 0.25 eV in r²SCAN. A nearly gapless cell's index can be a fifth from the others'.", "check_against_measurements": {"summary": "Against measurements on chalcogenide films and glasses, this method's mean error, and its root-mean-square error in a change, were: density 3% low and 4% (32 cases, and 1 with no value); Young's modulus 14% low and 20% (32 cases); index 7% high and 11% (18 cases); dielectric constant κ 4% high and 24% (8 cases, and 2 with no value); Tauc gap 22% low and 29% (27 cases). Over amorphous materials of all sorts, they were 1% high and 2% for 50 bond lengths, and 1% high and 13% for 53 coordination numbers. Between like materials the Tauc gap did no better than predicting no change. There were too few cases to judge dielectric constant κ. No formation energy or thermal conductivity was compared.", "properties": {"density": {"bar": "met", "least_change_taken_as_resolved": "10%"}, "Young's modulus": {"bar": "missed, with an error in a change of 20%, against a bar of 13% and 44% for predicting no change", "least_change_taken_as_resolved": "22%"}, "refractive index": {"bar": "missed, with an error in a change of 11%, against a bar of 3.5% and 22% for predicting no change", "least_change_taken_as_resolved": "13%"}, "mean bond length": {"bar": "missed, with an error in a change of 2.7% among films, against a bar of 2% and 22% for predicting no change", "least_change_taken_as_resolved": "4%"}, "mean coordination number": {"bar": "missed, with an error in a change of 13% (15% among films), against a bar of 10% and 69% for predicting no change", "least_change_taken_as_resolved": "17%"}}, "failed": {"Tauc gap, between like materials": "an error in a change of 29%, against a bar of 9% and 24% for predicting no change"}}, "atoms_in_the_cell": {"Sb": 60, "Te": 42}, "density_g_per_cm3": 5.986, "youngs_modulus_gpa": 23.577, "mean_coordination": 2.686, "mean_bond_length_angstrom": 2.887, "formation_energy_ev_per_atom": 0.044, "bulk_modulus_gpa": 17.129, "shear_modulus_gpa": 9.278, "failures": [], "structure_from_the_learned_potential": {"cubic_cell_side_angstrom": 14.929, "positions_angstrom": {"Sb": [[9.986, 2.565, 2.613], [11.418, 14.729, 1.026], [12.957, 1.48, 7.919], [13.634, 4.646, 12.331], [14.657, 8.195, 4.338], [10.944, 4.377, 0.545], [6.488, 10.554, 8.211], [0.513, 12.824, 8.372], [9.816, 8.812, 14.434], [11.475, 3.974, 8.453], [5.476, 8.435, 9.894], [4.414, 14.602, 6.579], [1.144, 12.498, 11.908], [0.409, 13.562, 1.397], [7.79, 1.267, 12.038], [14.611, 9.492, 12.682], [1.325, 8.054, 10.802], [11.39, 0.093, 5.909], [1.727, 4.569, 14.234], [11.111, 7.688, 3.202], [12.683, 7.956, 7.354], [5.666, 10.316, 13.524], [10.268, 8.902, 8.628], [6.962, 6.041, 13.638], [8.933, 2.61, 8.765], [1.717, 8.625, 0.757], [12.235, 8.841, 11.192], [2.028, 11.867, 14.592], [1.045, 0.455, 9.665], [8.79, 14.247, 3.442], [0.699, 4.228, 8.707], [7.39, 4.725, 5.639], [11.765, 2.817, 11.084], [5.251, 12.54, 2.341], [8.993, 10.242, 4.616], [14.817, 2.867, 1.514], [4.394, 3.653, 14.851], [7.464, 8.514, 12.121], [4.873, 2.855, 8.838], [2.118, 11.419, 4.87], [8.632, 13.263, 8.463], [3.762, 1.389, 1.595], [13.948, 14.473, 12.267], [8.601, 11.049, 10.381], [2.436, 1.669, 7.512], [7.18, 4.953, 8.591], [6.164, 1.58, 3.342], [12.888, 5.431, 2.426], [4.482, 5.335, 2.303], [5.02, 5.624, 11.535], [2.866, 6.919, 13.051], [8.028, 8.634, 6.777], [8.937, 6.816, 1.579], [7.165, 8.711, 2.846], [11.667, 3.855, 4.59], [0.019, 1.633, 5.718], [2.675, 5.848, 5.634], [8.584, 13.802, 0.539], [14.052, 7.51, 14.707], [10.658, 14.919, 9.812]], "Te": [[7.564, 10.831, 0.848], [10.827, 11.02, 12.425], [2.858, 13.866, 3.579], [5.04, 2.935, 5.561], [7.132, 1.211, 14.811], [10.893, 12.418, 7.019], [12.282, 9.463, 0.985], [14.84, 4.844, 5.951], [10.185, 6.103, 5.606], [1.759, 6.274, 2.423], [12.775, 10.02, 5.382], [5.74, 6.985, 5.143], [3.342, 12.137, 7.531], [12.732, 12.966, 10.12], [4.651, 2.82, 11.694], [6.682, 12.433, 11.975], [1.141, 3.194, 11.765], [1.762, 8.466, 6.306], [11.066, 12.542, 2.874], [13.205, 1.175, 3.183], [7.136, 12.388, 4.933], [13.064, 12.833, 14.472], [3.509, 10.1, 11.063], [3.183, 14.265, 11.106], [11.156, 6.706, 13.043], [14.515, 13.592, 5.811], [0.268, 10.364, 2.579], [5.884, 0.189, 8.974], [9.411, 6.504, 9.812], [14.112, 9.89, 8.909], [13.901, 6.248, 9.904], [9.24, 3.726, 12.162], [1.108, 0.841, 14.738], [3.139, 5.695, 8.55], [10.025, 14.526, 12.519], [4.183, 10.088, 3.362], [5.25, 7.446, 0.553], [2.166, 2.871, 3.424], [12.637, 2.427, 14.33], [8.809, 1.386, 6.214], [7.489, 3.996, 2.475], [4.33, 13.444, 14.581]]}}, "structure_relaxed_by_dft": {"cubic_cell_side_angstrom": 15.202, "positions_angstrom": {"Sb": [[10.056, 2.65, 2.654], [11.636, 14.902, 0.98], [13.161, 1.521, 7.97], [13.75, 4.69, 12.68], [14.925, 8.327, 4.406], [11.077, 4.47, 0.619], [6.791, 10.642, 8.392], [0.749, 13.054, 8.374], [10.101, 8.893, 14.818], [11.597, 3.948, 8.619], [5.798, 8.323, 9.782], [4.618, 14.975, 6.644], [1.226, 12.76, 12.173], [0.511, 13.787, 1.524], [8.02, 1.255, 12.393], [14.887, 9.665, 12.846], [1.278, 8.111, 10.949], [11.583, 0.057, 6.051], [1.695, 4.63, 14.436], [11.319, 7.691, 3.319], [12.997, 8.059, 7.546], [5.476, 10.439, 13.331], [10.511, 8.936, 8.795], [6.907, 6.141, 13.715], [9.065, 2.562, 8.956], [1.744, 8.812, 0.821], [12.45, 9.118, 11.383], [2.063, 12.097, 14.883], [1.262, 0.355, 9.786], [9.06, 14.496, 3.497], [0.442, 4.319, 8.728], [7.307, 5.098, 5.86], [11.97, 2.872, 11.295], [5.43, 12.711, 2.275], [9.271, 10.541, 4.634], [15.138, 2.953, 1.605], [4.377, 3.737, 15.123], [7.466, 8.604, 12.202], [4.864, 2.891, 9.027], [2.217, 11.687, 4.813], [8.962, 13.512, 8.744], [3.817, 1.534, 1.746], [14.315, 14.745, 12.604], [8.863, 11.228, 10.547], [2.573, 1.651, 7.629], [7.307, 4.937, 8.818], [6.248, 1.725, 3.448], [13.034, 5.467, 2.501], [4.549, 5.552, 2.17], [4.9, 5.713, 11.687], [2.803, 7.0, 13.242], [8.355, 8.885, 6.822], [9.102, 7.028, 1.649], [7.407, 8.958, 2.976], [11.785, 3.916, 4.659], [15.158, 1.732, 5.758], [2.817, 6.088, 5.86], [8.817, 13.942, 0.638], [14.329, 7.755, 14.933], [10.952, 15.17, 10.093]], "Te": [[7.435, 10.889, 0.888], [11.046, 11.253, 12.559], [2.842, 14.158, 3.497], [5.231, 3.097, 5.731], [7.315, 1.064, 15.134], [11.221, 12.683, 7.294], [12.548, 9.594, 1.02], [14.945, 4.898, 6.041], [10.383, 6.22, 5.691], [1.832, 6.472, 2.463], [12.938, 10.037, 5.472], [5.485, 7.315, 5.743], [3.554, 12.499, 7.533], [13.169, 13.393, 10.347], [4.614, 2.907, 11.89], [6.897, 12.565, 12.127], [0.926, 3.15, 12.09], [1.723, 8.682, 6.391], [11.33, 12.816, 2.97], [13.51, 1.339, 3.349], [7.403, 12.633, 4.973], [13.284, 13.044, 14.696], [3.746, 10.016, 10.922], [3.354, 14.458, 11.321], [11.343, 6.888, 13.303], [14.791, 13.894, 5.97], [0.294, 10.526, 2.677], [6.071, 0.293, 9.03], [9.448, 6.605, 9.97], [14.134, 10.16, 9.119], [14.112, 6.332, 10.161], [9.464, 3.762, 12.351], [1.107, 0.837, 15.158], [2.957, 5.663, 8.738], [10.225, 14.777, 12.775], [4.243, 10.337, 3.325], [5.447, 7.61, 0.461], [2.231, 3.024, 3.55], [12.852, 2.555, 14.723], [9.051, 1.387, 6.369], [7.593, 4.06, 2.593], [4.377, 13.641, 14.868]]}}, "run_times": ["melt and quench on a learned NEP in LAMMPS, and an anneal on PET-MAD-S 1.6, 6 runs (98 to 102 atoms): 1,273 to 1,365 s each on 4 vCPUs (AMD EPYC).", "r²SCAN+rVV10 relaxation in VASP, 4 runs (98 to 102 atoms): 860 to 1,277 s each on 16 vCPUs (AMD EPYC).", "r²SCAN response to a field in VASP (102 atoms): 9,846 s on 16 vCPUs (AMD EPYC).", "r²SCAN+rVV10 elastic constants in VASP, 4 runs (98 to 102 atoms): 1,128 to 2,124 s each on 16 vCPUs (AMD EPYC).", "HSE06 levels in VASP, 2 runs (102 atoms): 144 to 164 s each on 16 vCPUs (AMD EPYC, Intel Xeon).", "r²SCAN optical spectrum in VASP, 2 runs (102 atoms): 808 to 813 s each on 16 vCPUs (AMD EPYC).", "r²SCAN response to a field in VASP, with no result: 17,366 s on 16 vCPUs (AMD EPYC)."]}